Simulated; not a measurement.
{"title": "Diffusion of Sc through WC, by W vacancies", "series": ["Guests in WC, on the W site", "Sc in conducting carbides, on a metal's site"], "method": "Plane-wave PAW DFT in our DFT code, in a neutral periodic cell of the ideal crystal, of fixed size, at 0 K, with no zero-point energy or spin–orbit coupling. The learned potential PET-OMat-S 1.0 proposed starting structures, and gives none of the values. r²SCAN relaxed them with quicker settings: a 2×2×2 k-mesh, a smearing of 0.2 eV, coarser grids, larger cores for a host's late metals, and plane waves that fade out around 390 eV. r²SCAN's energies are single points at those structures, on a 6×6×6 mesh (interpolated from a coarser one) with that cutoff at 390 eV and a search for lower electronic and magnetic states, and are extrapolated from a smearing of 0.1 eV to none. PBEsol, RPBE and optB86b-vdW gave single points on the coarse mesh, with spin only where r²SCAN has moments and with those structures stretched to each one's own lattice, and take r²SCAN's correction for the mesh.", "search": "The potential found 22 forms and tried 122 paths between them. r²SCAN then made 24 relaxations, screened the saddles that could matter by single points, and made 14 climbing-image elastic bands, from bent starts. No saddle's vibrations were calculated. The search allows one vacancy, within 5.2 Å of the guest, and at most one host atom on a wrong site, so it leaves out clusters of vacancies. This is diffusion through the perfect lattice, while in a real film grain boundaries are often much faster.", "definitions": "The migration barrier is the highest saddle of the lowest path found on which the guest can travel without end, over the defect's lowest form. The pair has to travel as a whole, so the vacancy must also get round the guest, or leave it and come back. A binding energy is positive where the two attract. The activation energies are the highest saddle over the lone guest on its site, with and without the cost of making the vacancy, and hold at low temperature while few guests are paired. But where a vacancy costs less than the binding energy, most guests on these sites are paired in equilibrium, so the one with equilibrium vacancies counts from the pair, and equals the migration barrier. Clusters aren't allowed for. A guest that prefers another sort of site has to pay that difference too. A removed host atom goes to a reservoir at either of two limits. Each is where the host meets that pure element (body-centred cubic W; diamond) or, if that comes first, where the other element's vacancies cost nothing. Each method has its own limits, which are named as in r²SCAN. These are outer bounds, which ignore antisites, the host's other compounds and any that the guest would form. A relaxation volume is by how much the defect would swell the crystal at a fixed shape (which the bulk modulus also assumes), and directions are on the conventional cell's three axes.", "known_errors": "Against measurements, the main method's activation energies with equilibrium vacancies, taken at a pure element's chemical potential or midway between the two and not at these records' narrower limits, were 51% off on average (2.25 eV, and at worst 101% too high, for Mo in MoSi₂) for 10 cases in TiC, ZrC, NbC, NiAl, MoSi₂, TiSi₂, CoSi₂ and TiN, and 9 were too high. That misses our mark for the values. The other functionals erred alike. The cell's size and the search's limits explain a part. The rest, which wasn't tested, is probably that real samples are off stoichiometry, and diffuse by clusters of defects or along boundaries. So diffusion in a real film may be many decades faster. The barrier wasn't checked apart from the other terms. In tests, a final mesh 1.6 times as dense moved 9 barriers by 0.01 eV on average (0.4% of their size, and 0.03 eV at most), and 21 vacancies' formation energies by 0.03 eV on average (1.4% of their size, and 0.13 eV at most). Cells of twice the size moved 14 barriers by 0.09 eV on average (3.0% of their size, and 0.39 eV at most), and 12 vacancies' formation energies by 0.07 eV on average (2.3% of their size, and 0.29 eV at most). VASP in our DFT code's place moved 7 barriers by 0.01 eV on average (0.3% of their size, and 0.02 eV at most), and 4 vacancies' formation energies by 0.01 eV on average (0.3% of their size, and 0.02 eV at most). The search can miss a lower path or form. Of 53 routes that a test searched again, twice as hard and with other potentials, 4 ended with a saddle or a resting form over 0.1 eV lower, and 2 with one that much higher, by up to 23% of the barrier. Binding energies are less sure in proportion. The denser mesh moved 7 of them by 0.03 eV on average (9% of their size, and 0.06 eV at most), and the larger cells moved 10 by 0.04 eV (10%, and 0.14 eV at most).", "doubts": ["Some of these results are doubtful; see the notes after them."], "host": {"name": "WC", "structure": "WC type", "space_group": "P-6m2 (187)", "r²SCAN lattice constants, Å": [2.913, 2.913, 2.836], "r²SCAN bulk modulus, GPa": 404, "supercell": "128 sites, at least 11.34 Å from their images", "formation energy, eV per atom": {"r²SCAN": -0.23, "PBEsol": -0.25, "RPBE": -0.2, "optB86b-vdW": -0.25}, "r²SCAN mean Bader charges, e": {"W": 1.49, "C": -1.49}, "r²SCAN chemical potentials, in eV from the pure elements'": {"W-rich": {"W": 0.0, "C": -0.46}, "C-rich": {"W": -0.46, "C": 0.0}}}, "values": {"migration barrier, eV": {"r²SCAN": 3.86, "PBEsol": 3.96, "RPBE": 3.74, "optB86b-vdW": 3.86}, "vacancy's formation energy, eV": {"against pure W": {"r²SCAN": 6.5, "PBEsol": 6.75, "RPBE": 6.06, "optB86b-vdW": 6.54}, "W-rich": {"r²SCAN": 6.5, "PBEsol": 6.75, "RPBE": 6.06, "optB86b-vdW": 6.54}, "C-rich": {"r²SCAN": 6.04, "PBEsol": 6.26, "RPBE": 5.66, "optB86b-vdW": 6.05}}, "activation energy with equilibrium vacancies, eV": {"W-rich": {"r²SCAN": 9.61, "PBEsol": 10.05, "RPBE": 9.12, "optB86b-vdW": 9.74}, "C-rich": {"r²SCAN": 9.15, "PBEsol": 9.55, "RPBE": 8.71, "optB86b-vdW": 9.25}}, "binding energy of the lowest pair, eV": {"r²SCAN": 0.75, "PBEsol": 0.67, "RPBE": 0.69, "optB86b-vdW": 0.65}, "activation energy at a fixed concentration of vacancies, eV": {"r²SCAN": 3.1, "PBEsol": 3.29, "RPBE": 3.05, "optB86b-vdW": 3.2}, "r²SCAN binding energy of a pair 5.05 Å apart, partly with the quicker settings, eV": 0.3, "the path's highest hop that moves the guest": {"in which": "the guest moves 2.73 Å", "its top over the lowest pair, eV": {"r²SCAN": 1.41, "PBEsol": 1.48, "RPBE": 1.4, "optB86b-vdW": 1.48}}, "directions": "That barrier is for travel within the (0 0 1) plane or any equivalent. A vacancy that goes further than 5.2 Å from the guest wasn't tried, and might open more directions at that barrier.", "migration barrier in all three dimensions (an upper bound), eV": {"r²SCAN": 4.03, "PBEsol": 4.04, "RPBE": 3.84, "optB86b-vdW": 3.95}, "agreement": "r²SCAN, PBEsol, RPBE and optB86b-vdW put the migration barrier from 3.74 to 3.96 eV, a spread of 6% of r²SCAN's value."}, "rates": {"about": "Each is log₁₀ of a rate in s⁻¹, as ν exp(−E/kT) with that functional's energy. ν is 3.5 THz, the frequency in a sine-shaped well of the limiting hop's r²SCAN height, length and mass. That leaves out the entropy and the number of equivalent hops, which can add two or more decades, and an error of 0.1 eV is 0.75 decades at 400 °C.", "one pair's passages over the highest saddle": {"100 °C": {"r²SCAN": -39.5, "PBEsol": -40.9, "RPBE": -38.0, "optB86b-vdW": -39.5}, "400 °C": {"r²SCAN": -16.3, "PBEsol": -17.1, "RPBE": -15.5, "optB86b-vdW": -16.3}, "800 °C": {"r²SCAN": -5.6, "PBEsol": -6.1, "RPBE": -5.0, "optB86b-vdW": -5.6}}}, "the lowest form, in r²SCAN": {"form": "The guest is on a site of W, 0.09 Å from its centre. Empty site: W (2.8 Å from the guest).", "guest's nearest atoms' distances, Å": {"C": [2.22, 2.22, 2.29, 2.29, 2.31, 2.31], "W": [2.82, 2.82, 2.82]}, "guest's Bader charge, e": 1.64, "guest's Bader volume, Å³": 8.5, "guest's moment, μB": 0.0, "relaxation volume, Å³": 1.1, "atoms around the guest (x y z from it, Å)": "C 1.32 -0.94 -1.52; C 1.32 -0.94 1.52; C -0.09 1.75 -1.46; C -0.09 1.75 1.46; C -1.57 -0.85 -1.47; C -1.57 -0.85 1.47; W 1.36 -2.47 0.00; W -0.09 0.01 -2.82; W -0.09 0.01 2.82; W 1.39 2.58 0.00; W -1.55 -2.51 0.00; W -1.55 2.55 0.00; W -3.00 0.00 0.00"}, "the highest saddle, in r²SCAN": {"on a hop in which": "an atom of W moves 2.85 Å", "that atom's nearest atoms' distances, Å": {"C": [1.96, 1.96, 2.42, 2.42, 2.48, 2.49], "W": [2.47]}, "guest's nearest atoms' distances, Å": {"C": [2.22, 2.22, 2.29, 2.29, 2.32, 2.32], "W": [2.83, 2.83, 2.83]}, "guest's Bader charge, e": 1.64, "guest's Bader volume, Å³": 8.5, "guest's moment, μB": 0.0, "relaxation volume, Å³": 3.8, "atoms around the guest (x y z from it, Å)": "C 1.29 -0.95 -1.53; C 1.29 -0.95 1.53; C -0.12 1.76 1.46; C -0.12 1.76 -1.46; C -1.57 -0.86 1.47; C -1.57 -0.86 -1.47; W -0.10 0.00 2.83; W -0.10 0.00 -2.83; W 1.35 -2.49 0.00; W 1.32 2.59 0.00; W -2.96 -0.01 0.00; W -1.55 -2.53 0.00; W -1.58 2.55 0.00"}, "path": {"about": "Energies here are r²SCAN's with the quicker settings, over form A, which is the lowest with the final ones. These hops can be repeated without end, and each round advances the guest by 2.52 Å along [1 -1 0] on average.", "forms": {"A": {"energy, eV": 0.0, "form": "The guest is on a site of W, 0.09 Å from its centre. Empty site: W (2.8 Å from the guest)."}, "B": {"energy, eV": 0.46, "form": "The guest is on a site of W, 0.02 Å from its centre. Empty site: W (5.0 Å from the guest)."}}, "hops": [{"from": "A", "to": "B", "in which": "an atom of W moves 2.85 Å", "top, eV": 3.86}, {"from": "B", "to": "A", "in which": "an atom of W moves 2.85 Å", "top, eV": 3.86}, {"from": "A", "to": "A", "in which": "an atom of W moves 2.85 Å", "top, eV": 3.35}, {"from": "A", "to": "A", "in which": "the guest moves 2.73 Å", "top, eV": 1.37}]}, "notes_on_the_results": {"doubts": ["In r²SCAN the guest and a vacancy on the W sites still attract by 0.30 eV when 5.05 Å apart. If that comes from the cell's size, that site's solution, binding and activation energies are off by up to as much."]}, "run_times": ["r²SCAN relaxation of the perfect supercell, in our DFT code (128 atoms): 47 s on 16 vCPUs (AMD EPYC).", "r²SCAN single points at the full cutoff, on the fine mesh with a search for lower electronic states, and on the coarse mesh, in our DFT code, 2 runs (127 to 128 atoms): 577 to 744 s each on 16 vCPUs (AMD EPYC).", "single points in PBEsol, RPBE, optB86b-vdW, in our DFT code, 2 runs (127 to 128 atoms): 96 to 97 s each on 8 vCPUs (AMD EPYC).", "relaxations of a reference crystal or molecule in each functional, in our DFT code, 8 runs (1 to 8 atoms): 4 to 17 s each on 8 vCPUs (AMD EPYC).", "a search for forms and paths with the learned potential PET-OMat-S 1.0, which only proposes structures (127 atoms): 1,338 s on 8 vCPUs (Intel Xeon).", "a stretch of the search for the lowest path, which is many r²SCAN relaxations and elastic bands, in our DFT code (127 atoms): 320 s on one H100.", "r²SCAN single points at the full cutoff, on the fine mesh with a search for lower electronic states, and on the coarse mesh, in our DFT code, 5 runs (127 to 128 atoms): 26 to 43 s each on one H100.", "single points in PBEsol, RPBE, optB86b-vdW, in our DFT code, 2 runs (127 to 128 atoms): 9 to 39 s each on one H100.", "a search for single sites' forms with the learned potential PET-OMat-S 1.0, which only proposes structures, 2 runs (127 to 128 atoms): 46 to 351 s each on 4 vCPUs (AMD EPYC, Intel Xeon).", "r²SCAN relaxations of one site, in our DFT code, 2 runs (127 to 128 atoms): 47 to 75 s each on 8 vCPUs (AMD EPYC, AMD EPYC 9755)."]}